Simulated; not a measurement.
{"formula": "Fe3Rh4Si", "space_group": "I4/mmm", "property": "Bader charges", "method": {"name": "r²SCAN, with Bader's analysis of the density", "program": "our DFT code", "known_error": "In our tests on over 100 crystals, our DFT code's and VASP's mean charges of an element differed by 0.01 e in the median, and by about 0.3 e at most, in perchlorates, where our DFT code's match a calculation with all the electrons."}, "notes": ["Sites are numbered by element in the order of the structure's list, and are given only where an element's atoms differ by 0.05 e or more.", "A Bader charge is not an oxidation state: in a salt it's usually smaller, and in an alloy it also counts how the atoms share the space.", "Our own script averages the atoms' charges, and gives any maximum of the density on a bond between two like atoms of a non-metal or metalloid to those atoms.", "Electrons between the atoms, as in an electride, count as an atom's unless the density has a maximum there.", "The remaining notes are on the crystal's structure and ground state.", "r²SCAN puts the magnetic metals Cr, Fe and Co too low in energy beside many of their compounds, so one that has been made can seem unstable, most of all where that element is among its competing phases.", "r²SCAN can give a metal moments that are too large, or that the real one lacks, and can choose the wrong order."], "caution": "The crystal's structure or ground state is in some doubt; see the notes after the results.", "values": {"mean_charges_e": {"Fe": 0.69, "Rh": -0.69, "Si": 0.68}, "charges_of_unlike_sites_e": {"Fe1": 0.77, "Fe2": 0.65}, "mean_basin_volumes_Å3": {"Fe": 10.2, "Rh": 16.0, "Si": 10.4}}, "structure": {"cell": {"a": 4.077, "c": 12.659}, "sites": [["Fe", "2a", 0, 0, 0], ["Fe", "4e", 0, 0, 0.2504], ["Rh", "8g", 0, 0.5, 0.1173], ["Si", "2b", 0, 0, 0.5]], "relaxed_in": "r²SCAN", "starting_structure": "a calculated one from the Alexandria database"}, "ground_state": {"method": "r²SCAN", "program": "our DFT code", "energy_above_hull_meV_per_atom": 19, "magnetic_order": "ferromagnetic"}, "notes_on_the_results": {"notes": ["The remaining notes are on the crystal's structure and ground state.", "The ground state leaves out spin–orbit coupling, which is strong on Rh, and can change or remove the moments, and with them the order and any gap."]}, "run_times": {"this_property": ["Our DFT code, r²SCAN single point with Bader charges (8 atoms, 864 k-points, spin-polarised): 73 s on 4 vCPUs (AMD EPYC)."]}}